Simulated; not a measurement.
{"formula": "Pd8Al2Te", "space_group": "C2/m", "property": "optical response and colour of a metal", "method": {"name": "r²SCAN", "program": "dft", "known_error": "In our tests on 21 metals, its reflectance near 633 nm missed the measured one by 4 percentage points in the median, but by 19 to 28 in copper, TiN and AuAl₂, and in an earlier test by 38 in VN."}, "notes": ["The spectrum is that of independent particles, without local fields or spin–orbit coupling. The free electrons' damping isn't calculated, but taken as 0.1 eV. The transitions between bands are smeared by 0.1 eV, and their lifetimes, which would smooth peaks and dips, are left out.", "A reflectance is a flat surface's at normal incidence, and the colour is that of its mirror reflection in daylight. They and ε are means over polarisations. The film is free-standing and has that mean ε, and the sunlight is AM1.5G. The sphere is far smaller than the wavelength, and a value for a range is a mean over photon energy.", "The lowest plasmon is taken as the first energy at which ε₁ rises through zero with an ε₂ under 2, or under 5 if that zero is sharp."], "structure": {"cell": {"a": 14.805, "b": 4.024, "c": 6.131, "beta": 108.96}, "sites": [["Pd", "4i", 0.0972, 0, 0.4676], ["Pd", "4i", 0.172, 0, 0.9478], ["Pd", "4i", 0.3036, 0, 0.7065], ["Pd", "4i", 0.4674, 0, 0.2547], ["Al", "4i", 0.3088, 0, 0.3105], ["Te", "2a", 0, 0, 0]], "relaxed_in": "r²SCAN", "starting_structure": "a calculated one from the Alexandria database"}, "values": {"unscreened_plasma_energy_of_free_electrons_eV": 4.62, "least_unscreened_plasma_energy_over_polarisations_eV": 3.74, "polarisation_of_plasmon_and_onset": "in the direction in which the crystal conducts best", "lowest_plasmon_eV": null, "interband_onset_eV": null, "reflectance_percent": {"450 nm": 48, "550 nm": 55, "633 nm": 56, "650 nm": 56}, "permittivity_at_633_nm": {"ε1": -3.8, "ε2": 18}, "interband_ε2": {"0.5 eV": 64, "0.75 eV": 41, "1 eV": 29, "1.25 eV": 24, "1.5 eV": 23, "2 eV": 17, "3 eV": 11, "5 eV": 5.8}, "plasmonic_quality_−ε1/ε2_at_633_nm": 0.22, "colour_CIELAB": {"L*": 79, "a*": 0, "b*": 6, "C*": 6}, "sunlight_absorbed_by_an_opaque_piece_percent": 39, "daylight_through_a_10_nm_film_percent": 28, "width_of_hyperbolic_range_eV": 0.0, "absorption_of_a_small_sphere_in_water_um2_per_um3": {"400 to 700 nm": 19, "700 to 1350 nm": 6.0}, "mean_interband_ε2_from_800_to_2500_nm": 33}, "ground_state": {"method": "r²SCAN", "program": "dft", "energy_above_hull_meV_per_atom": 18, "magnetic_order": "none"}, "notes_on_the_results": {"notes": ["The free electrons' plasma energy is 4.62 eV (5.1 at 5° from c, 4.9 along b and 3.7 nearly perpendicular to the bc plane). The plasmon is given for light polarised in the direction in which the crystal conducts best. That polarisation's ε₁ first rises through zero at 5.65 eV, but with an ε₂ of 4.6 that is too damped to count as a plasmon. With such a loss a zero counts only if its width is under a fifth of its energy, and this one's width is more than that energy. That polarisation has no plasmon up to 24 eV.", "For light polarised in the direction in which the crystal conducts best, the ε₂ of the transitions between bands is already over 1 at 0.3 eV, the lowest energy that is looked at, so no onset is given.", "At 633 nm, by axis, ε is −8.6 + 18i at 35° from a, −2.6 + 17i at 54° from c and −0.23 + 17i along b. Depending on the polarisation, the reflectance runs from 52 to 63%, a contrast of 11 points.", "The absorption of a small sphere of it in water has no strong, clear peak between 0.5 and 5 eV, but rises to 75 μm² per μm³ by 5 eV. The sphere's plasmon needs ε₁ near −3.5 and a small ε₂.", "From 5.87 eV to 6.62 eV, ε₁ is negative for one polarisation and positive for another, and that is the widest of several such stretches. But to count as hyperbolic it has to be larger in size than ε₂ in both, and no such range is 0.05 eV wide. Within that stretch it comes nearest at 6.20 eV, where ε is −0.25 + 4.8i along b and 0.28 + 4.3i along a."]}, "run_times": {"this_property": ["r²SCAN single point with independent-particle optics (11 atoms, 405 k-points, 178 bands, k·p interpolation between the k-points): 81 s on 16 vCPUs (AMD EPYC)."]}}